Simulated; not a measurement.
{"formula": "Be4Te3Se", "space_group": "P-4m2", "property": "Pockels effect", "method": {"name": "r²SCAN perturbation theory for χ⁽²⁾, the Raman tensors, the Born charges and the vibrations at Γ, in a clamped cell at 0 K and at low optical frequency", "program": "The DFT code for the response and the vibrations for the crystal's structure, with our own scripts for combining those by Veithen, Gonze and Ghosez's formula", "known_error": "In our tests on ten bulk crystals with gaps over 1.5 eV in r²SCAN, a main entry was typically 16% from the measured one and 0.6 to 1.3 times it, but three or four times off against films of AlN and GaN, and other entries were rougher."}, "notes": ["r is in Voigt's notation, with x, y and z along a, b and c. Symmetry gives the entries that aren't listed, and all change sign in the inverted crystal.", "Each largest value is over all polarisations of the light and directions of the field. The field's sense, which isn't given, is the one that makes r positive, and its parts' signs follow that.", "A field E changes the refractive index n by −n³rE/2.", "The values leave out spin–orbit coupling.", "The remaining notes are on the crystal's structure and ground state.", "The gap in r²SCAN is typically 20 to 30% too narrow, by our tests.", "With spin–orbit coupling a gap in r²SCAN is usually too narrow, so it needn't be nearer the real one than the gap without."], "values": {"largest_r_pm_per_V": 0.32, "largest_n3r_pm_per_V": 5.35, "largest_n3r_over_the_permittivity_along_the_field_pm_per_V": 0.65, "of_the_largest_r": {"light_polarised": "at θ = 49° from z and φ = 0° from x", "field": "at θ = 67° from z and φ = 0° from x", "electrons_part_pm_per_V": -0.64, "ions_part_pm_per_V": 0.96, "clamped_permittivity_along_the_field": 8.22, "vibrations_that_give_most": [{"frequency_cm-1": 471, "part_pm_per_V": 0.62, "kinetic_energy": "94% on Be"}, {"frequency_cm-1": 464, "part_pm_per_V": 0.18, "kinetic_energy": "92% on Be"}, {"frequency_cm-1": 371, "part_pm_per_V": 0.16, "kinetic_energy": "91% on Be"}]}, "r_pm_per_V": {"r51": 0.29, "r13": 0.21}, "electrons_parts_pm_per_V": {"r51": -0.57, "r13": -0.57}, "ions_parts_pm_per_V": {"r51": 0.86, "r13": 0.78}, "refractive_indices_for_light_polarised": {"across c": 2.571, "along c": 2.57}}, "structure": {"cell": {"a": 3.92, "c": 11.049}, "sites": [["Be", "2g", 0, 0.5, 0.13], ["Be", "2g", 0, 0.5, 0.6103], ["Te", "1a", 0, 0, 0], ["Te", "2f", 0.5, 0.5, 0.2595], ["Se", "1d", 0, 0, 0.5]], "relaxed_in": "r²SCAN", "starting_structure": "a calculated one, made by putting other elements into a structure from the Materials Project or the Crystallography Open Database and relaxing it with the learned potential PET-OMat"}, "ground_state": {"method": "r²SCAN", "program": "dft", "energy_above_hull_meV_per_atom": 28, "magnetic_order": "none"}, "notes_on_the_results": {"notes": ["The electrons' response keeps r²SCAN's own gap, which is about 2.3 eV on its k-mesh, though a mesh can miss the band edges. The cell is clamped, as above its acoustic resonances, so the part that a piezoelectric strain adds is left out.", "The product n³r is largest for about the same light and field as r.", "The ratio of n³r to the clamped permittivity along the field is largest for about the same light and field as r.", "The largest r is a small remainder of larger parts that nearly cancel, so in proportion it's less sure than usual, and may depend much on the structure.", "The structure was relaxed with older ones."]}, "run_times": {"this_property": ["r²SCAN DFPT Γ-point phonons, permittivity and Born charges with their ground state (8 atoms, 100 k-points, further k-points of its own for the field's response): 65 s on 16 vCPUs (Intel Xeon).", "r²SCAN DFPT Raman tensors and χ⁽²⁾ with their ground state (8 atoms, 72 k-points, further k-points of its own for the field's response): 2.3 min on 16 vCPUs (Intel Xeon).", "Together these used 54 vCPU-minutes."]}}